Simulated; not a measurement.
{"layers_of": "BH", "formula": "BH", "series": "Only the coverage changes.", "face": "Co(0001)", "about": "Part of a network of reactions for the thermal atomic layer deposition of Co on itself. The slab was cut from the crystal at rev-vdW-DF2's lattice (a = 2.478, c = 4.003 Å), and is 6.0 Å thick, with its lowest 50% of atoms held. It's a magnet in rev-vdW-DF2, with up to 1.7 μB on an atom, and the learned potentials that proposed its structures take no spin. In rev-vdW-DF2's tests of this slab with Cl, CO and an adatom, a finer k-mesh than the energies' moved an energy of adsorption by up to 0.02 eV (1.2%), a wider cell (where the site was the same) by 0.01 eV (0.7%), and more held layers by 0.02 eV (0.9%), where the percentages are of those energies' mean size. r²SCAN+rVV10 makes the clean slab a stronger magnet than rev-vdW-DF2 does (1.80 μB an atom against 1.67), and can stand apart on it: counted from CH₄ and H₂, it puts a C atom 0.67 eV higher, against at most 0.13 on the pure metals without spin.", "method": "Plane-wave PAW DFT in our DFT code. rev-vdW-DF2 made the structures and vibrations, from starts that learned potentials proposed, and r²SCAN+rVV10, optB88-vdW and RPBE are single points on those structures. optB88-vdW is close kin to rev-vdW-DF2, so their agreement shows little. RPBE has no dispersion, so it binds large fragments too weakly, to the slab and to each other. A star marks what is adsorbed. Energies are electronic, with no zero-point energy unless they say so. PET-MAD ran with D3 dispersion. The slab is Co64, with its lowest 32 atoms held, in a cell of 0.85 nm² by 22.5 Å, with a dipole correction. Its k-mesh is 2×2 shifted for structures and 3×3 shifted for energies, which are extrapolated from a Gaussian smearing of 0.2 eV. Each energy had a search for lower electronic states. rev-vdW-DF2's also tested for a magnet, and the other methods have spin only where it found one. Each layer is the lowest that was found with every copy whole and touching the slab, and with no atom of the slab over about 1.8 Å from its site. It has to repeat with the cell, so an order that doesn't fit is missed. Copies may not come within bonding distance, of about 1.25 single bonds, except by metal, Si or B atoms, or as bare P. Nothing here tests a layer against breaking up, or against a compound of the film.", "known_errors": ["Against 9 binding energies of H, O and small molecules on Ru, Rh and Ir, derived from measurements, the mean absolute error was 0.33 eV (29% of the mean size) in rev-vdW-DF2, 0.49 (43%) in r²SCAN+rVV10, 0.33 (29%) in optB88-vdW and 0.29 (25%) in RPBE. In rev-vdW-DF2, all of them were too strong. RPBE's error is mostly that of NH₃ and two alkanes, which it binds too weakly or not at all. In rev-vdW-DF2, 7 differences between them of over 0.2 eV (0.61 on average) were 25% off, and 100% had the right sign. So rev-vdW-DF2 missed our pass mark (0.2 eV and 25%, with differences under 50% off and 85% right in sign). Trends between faces are barely tested. No measured case had a halogen, a precursor or a large ligand, or was on Mo or a compound.", "Against the 7 densest layers seen in vacuum on Ru and Rh, the mean absolute error was 0.10 of a layer (17% of the mean size) in rev-vdW-DF2, 0.14 (23%) in r²SCAN+rVV10, 0.10 (17%) in optB88-vdW and 0.08 (14%) in RPBE. Ours end where one more molecule binds by under 30 kT, partly at assumed temperatures, and Cl's and Br's were 56% and 31% too dense in rev-vdW-DF2, though slow sticking may limit the measured ones. Against 2 measured falls of binding with coverage on Ru, the mean absolute error was 0.18 eV (41% of the mean size) in rev-vdW-DF2, 0.15 (34%) in r²SCAN+rVV10, 0.18 (40%) in optB88-vdW and 0.07 (16%) in RPBE. So rev-vdW-DF2 met our pass mark (20% in the layers, and 0.2 eV and 50% in the falls). No measured case was of a large ligand, or on Mo or a compound.", "For 42 random fragments and faces, a search twice as long from another seed differed by 0.010 eV a copy on average over 216 counts (4% of their mean change with coverage), and 0.24 at worst, where no atom of the slab had moved by over 0.8 Å. Where one had, it was 0.037 eV a copy on average over 69 counts (11% of their mean change with coverage), and 0.23 at worst.", "In 54 random cases with no spin in the narrower cells, VASP's r²SCAN+rVV10 gave the changes in a copy's mean energy with coverage within 0.011 eV of this program's on average (2.4% of their mean size), and 0.05 eV at worst."], "search": "At each count the learned potential PET-MAD began 64 to 96 relaxations, of ordered and random arrangements and of changes to the lowest. Another learned potential also ranked the lowest, with short anneals. DFT relaxed up to 5 of each count, and a lower one may exist.", "reaction": "BH3(g) → BH* + H2(g)", "how_to_read": "A further copy's energy is the mean for those added since the row before. Structures have z from the clean slab's highest atom. Distances between copies leave out H. Only the last listed copy vibrates, with everything else still, and it needn't be a typical one.", "clean_face_in_rev-vdW-DF2": {"sides_Å": [[9.91, 0.0], [-4.96, 8.58]], "repeats_of_its_smallest_cell": 16, "work_function_eV": 5.21, "highest_atoms_Å": "Co 0.00 1.43 -1.94; Co -1.24 3.57 -1.94; Co -2.48 5.72 -1.94; Co -3.72 7.87 -1.94; Co 2.48 1.43 -1.94; Co 1.24 3.57 -1.94; Co 0.00 5.72 -1.94; Co -1.24 7.87 -1.94; Co 4.96 1.43 -1.94; Co 3.72 3.57 -1.94; Co 2.48 5.72 -1.94; Co 1.24 7.87 -1.94; Co 7.44 1.43 -1.94; Co 6.20 3.58 -1.94; Co 4.96 5.72 -1.94; Co 3.72 7.87 -1.94; Co 1.24 0.71 0.00; Co 0.00 2.86 0.00; Co -1.24 5.01 0.00; Co -2.48 7.15 0.00; Co 3.72 0.72 0.00; Co 2.47 2.86 0.00; Co 1.24 5.01 0.00; Co 0.00 7.15 0.00; Co 6.19 0.71 0.00; Co 4.95 2.86 0.00; Co 3.72 5.01 0.00; Co 2.48 7.15 0.00; Co 8.67 0.71 0.00; Co 7.43 2.86 0.00; Co 6.19 5.01 0.00; Co 4.95 7.15 0.00"}, "layers": [{"copies": 1, "per_nm²": 1.2, "each_further_copy_eV": {"rev-vdW-DF2": -1.26, "r²SCAN+rVV10": -1.02, "optB88-vdW": -1.16, "RPBE": -0.86, "range": "0.40 eV, 37% of their mean size (0.24 eV without RPBE)", "signs": "agree"}, "in_rev-vdW-DF2": {"copies_by_their_bonds": {"B to 3 Co": 1}, "bonds_to_the_slab_Å": {"B–Co": "1.99"}, "mean_bader_charge_e": -0.08, "work_function_eV": 5.28, "moment_of_the_cell_μB": {"clean": 106.89, "with_it": 105.5}, "largest_move_of_a_slab_atom_Å": 0.04, "the_last_copy's_wavenumbers_cm-1": "241 250 504 509 520 2526", "structure_Å": "B 7.43 1.43 1.37; H 7.43 1.43 2.57"}}, {"copies": 4, "per_nm²": 4.7, "each_further_copy_eV": {"rev-vdW-DF2": -1.63, "r²SCAN+rVV10": -1.71, "optB88-vdW": -1.45, "RPBE": -1.27, "range": "0.44 eV, 29% of their mean size (0.26 eV without RPBE)", "signs": "agree"}, "mean_of_all_copies_eV": {"rev-vdW-DF2": -1.54, "r²SCAN+rVV10": -1.53, "optB88-vdW": -1.38, "RPBE": -1.17}, "in_rev-vdW-DF2": {"copies_by_their_bonds": {"B to 3 Co": 3, "B to 2 Co": 1}, "bonds_to_the_slab_Å": {"B–Co": "1.99 to 2.39"}, "to_the_nearest_other_copy_Å": "1.69 to 1.79", "contacts_of_bonding_length_between_copies": {"B–H": 1, "B–B": 4}, "mean_bader_charge_e": -0.13, "work_function_eV": 5.0, "moment_of_the_cell_μB": {"clean": 106.89, "with_it": 103.86}, "largest_move_of_a_slab_atom_Å": 0.1, "the_last_copy_is_bonded": "B to 3 Co", "the_last_copy's_wavenumbers_cm-1": "368 418 589 654 685 2460", "structure_Å": "B 3.28 3.93 1.57; H 4.21 3.80 2.53; B 4.92 4.31 1.48; H 5.89 4.88 2.00; B 2.35 5.46 1.49; H 2.39 6.40 2.27; B 1.58 3.84 1.61; H 0.81 3.43 2.46"}}, {"copies": 6, "per_nm²": 7.1, "each_further_copy_eV": {"rev-vdW-DF2": -1.54, "r²SCAN+rVV10": -1.36, "optB88-vdW": -1.43, "RPBE": -1.22, "range": "0.32 eV, 23% of their mean size (0.18 eV without RPBE)", "signs": "agree"}, "mean_of_all_copies_eV": {"rev-vdW-DF2": -1.54, "r²SCAN+rVV10": -1.47, "optB88-vdW": -1.4, "RPBE": -1.18}, "in_rev-vdW-DF2": {"copies_by_their_bonds": {"B to 3 Co": 6}, "bonds_to_the_slab_Å": {"B–Co": "2.02 to 2.10"}, "to_the_nearest_other_copy_Å": "1.92", "contacts_of_bonding_length_between_copies": {"B–B": 6}, "mean_bader_charge_e": -0.09, "work_function_eV": 5.46, "moment_of_the_cell_μB": {"clean": 106.89, "with_it": 99.89}, "largest_move_of_a_slab_atom_Å": 0.73, "the_last_copy's_wavenumbers_cm-1": "320 433 513 638 736 2510", "structure_Å": "B 3.72 6.92 1.58; H 3.72 7.46 2.66; B 3.72 3.07 1.56; H 3.72 2.54 2.64; B 5.39 5.97 1.56; H 5.86 6.24 2.64; B 5.38 4.05 1.58; H 5.85 3.77 2.65; B 2.05 5.97 1.56; H 1.57 6.24 2.63; B 2.06 4.05 1.58; H 1.59 3.78 2.66"}}, {"copies": 8, "per_nm²": 9.4, "each_further_copy_eV": {"rev-vdW-DF2": -1.32, "r²SCAN+rVV10": -1.09, "optB88-vdW": -1.17, "RPBE": -0.74, "range": "0.58 eV, 54% of their mean size (0.23 eV without RPBE)", "signs": "agree"}, "mean_of_all_copies_eV": {"rev-vdW-DF2": -1.49, "r²SCAN+rVV10": -1.38, "optB88-vdW": -1.34, "RPBE": -1.07}, "in_rev-vdW-DF2": {"copies_by_their_bonds": {"B to 3 Co": 6, "B to 2 Co": 1, "B to 3 Co; H to 1 Co": 1}, "bonds_to_the_slab_Å": {"B–Co": "1.91 to 2.35", "H–Co": "1.83"}, "to_the_nearest_other_copy_Å": "1.74 to 2.48", "contacts_of_bonding_length_between_copies": {"B–B": 5}, "mean_bader_charge_e": -0.05, "work_function_eV": 5.34, "moment_of_the_cell_μB": {"clean": 106.89, "with_it": 97.71}, "largest_move_of_a_slab_atom_Å": 0.32, "the_last_copy_is_bonded": "B to 3 Co; H to 1 Co", "the_last_copy's_wavenumbers_cm-1": "464 490 610 674 810 2053", "structure_Å": "B -1.29 3.05 1.65; H -1.27 3.80 2.60; B 6.22 3.59 1.42; H 6.20 3.82 2.59; B 1.24 3.53 1.45; H 1.25 3.79 2.62; B 4.55 0.03 1.49; H 4.63 -0.48 2.57; B 3.72 3.64 1.47; H 3.72 4.31 2.47; B -0.39 1.49 1.58; H 0.33 1.02 2.43; B 3.81 1.84 1.49; H 3.80 1.76 2.70; B 7.79 1.51 1.44; H 6.85 0.88 2.02"}}, {"copies": 10, "per_nm²": 11.8, "each_further_copy_eV": {"rev-vdW-DF2": -1.52, "r²SCAN+rVV10": -1.17, "optB88-vdW": -1.39, "RPBE": -1.0, "range": "0.52 eV, 41% of their mean size (0.35 eV without RPBE)", "signs": "agree"}, "mean_of_all_copies_eV": {"rev-vdW-DF2": -1.49, "r²SCAN+rVV10": -1.34, "optB88-vdW": -1.35, "RPBE": -1.06}, "in_rev-vdW-DF2": {"copies_by_their_bonds": {"B to 3 Co": 10}, "bonds_to_the_slab_Å": {"B–Co": "1.93 to 2.43"}, "to_the_nearest_other_copy_Å": "1.78 to 2.60", "contacts_of_bonding_length_between_copies": {"B–B": 4}, "mean_bader_charge_e": 0.0, "work_function_eV": 5.55, "moment_of_the_cell_μB": {"clean": 106.89, "with_it": 94.3}, "largest_move_of_a_slab_atom_Å": 0.1, "the_last_copy's_wavenumbers_cm-1": "158 259 588 650 688 2561", "structure_Å": "B -1.24 3.63 1.44; H -1.27 3.77 2.63; B 6.17 3.69 1.45; H 6.18 4.31 2.48; B 1.21 3.19 1.60; H 1.22 4.02 2.47; B 2.10 1.63 1.63; H 2.80 1.24 2.54; B 3.72 3.52 1.43; H 3.72 3.82 2.60; B 0.32 1.64 1.59; H -0.41 1.21 2.46; B 6.22 1.88 1.49; H 6.23 1.69 2.68; B 6.04 -0.66 1.39; H 6.22 -0.81 2.57; B 6.37 7.81 1.40; H 6.16 7.63 2.57; B -1.23 6.62 1.44; H -1.22 6.56 2.64"}}, {"copies": 12, "per_nm²": 14.1, "each_further_copy_eV": {"rev-vdW-DF2": -1.53, "r²SCAN+rVV10": -1.44, "optB88-vdW": -1.38, "RPBE": -1.04, "range": "0.49 eV, 36% of their mean size (0.15 eV without RPBE)", "signs": "agree"}, "mean_of_all_copies_eV": {"rev-vdW-DF2": -1.5, "r²SCAN+rVV10": -1.35, "optB88-vdW": -1.35, "RPBE": -1.06}, "in_rev-vdW-DF2": {"copies_by_their_bonds": {"B to 3 Co": 12}, "bonds_to_the_slab_Å": {"B–Co": "1.98 to 2.36"}, "to_the_nearest_other_copy_Å": "1.78 to 2.67", "contacts_of_bonding_length_between_copies": {"B–B": 6}, "mean_bader_charge_e": 0.0, "work_function_eV": 5.7, "moment_of_the_cell_μB": {"clean": 106.89, "with_it": 92.48}, "largest_move_of_a_slab_atom_Å": 0.12, "the_last_copy's_wavenumbers_cm-1": "205 245 581 685 726 2580", "structure_Å": "B 0.01 4.69 1.60; H 0.00 3.94 2.54; B 7.31 4.21 1.44; H 7.26 4.18 2.63; B 7.31 1.50 1.42; H 7.26 1.53 2.61; B 0.00 1.03 1.60; H 0.01 1.78 2.53; B -0.89 6.23 1.61; H -1.53 6.61 2.55; B 4.97 0.15 1.44; H 4.97 0.21 2.63; B -4.06 8.06 1.59; H -3.40 7.69 2.53; B 0.90 6.23 1.60; H 1.55 6.62 2.54; B 4.96 5.58 1.42; H 4.96 5.52 2.61; B 4.07 8.07 1.59; H 3.42 7.69 2.53; B 2.60 1.50 1.42; H 2.66 1.53 2.61; B 2.62 4.21 1.43; H 2.67 4.18 2.63"}}, {"copies": 14, "per_nm²": 16.5, "each_further_copy_eV": {"rev-vdW-DF2": -1.21, "r²SCAN+rVV10": -0.28, "optB88-vdW": -0.99, "RPBE": -0.54, "range": "0.93 eV, 123% of their mean size (0.93 eV without RPBE)", "signs": "agree"}, "mean_of_all_copies_eV": {"rev-vdW-DF2": -1.46, "r²SCAN+rVV10": -1.2, "optB88-vdW": -1.3, "RPBE": -0.98}, "in_rev-vdW-DF2": {"copies_by_their_bonds": {"B to 3 Co": 14}, "bonds_to_the_slab_Å": {"B–Co": "1.98 to 2.04"}, "to_the_nearest_other_copy_Å": "2.44 to 2.70", "mean_bader_charge_e": 0.1, "work_function_eV": 5.56, "moment_of_the_cell_μB": {"clean": 106.89, "with_it": 84.1}, "largest_move_of_a_slab_atom_Å": 0.09, "the_last_copy's_wavenumbers_cm-1": "286 293 572 766 799 2570", "structure_Å": "B 0.00 1.42 1.47; H 0.00 1.42 2.67; B 1.25 3.58 1.47; H 1.25 3.58 2.67; B 7.30 1.35 1.45; H 7.24 1.32 2.64; B 0.00 5.88 1.45; H 0.00 5.95 2.64; B 4.96 5.72 1.49; H 4.96 5.72 2.69; B 2.45 5.70 1.48; H 2.45 5.79 2.67; B 3.69 3.57 1.48; H 3.76 3.52 2.68; B -3.72 7.90 1.48; H -3.64 7.86 2.68; B 0.01 8.57 1.42; H 0.01 8.57 2.62; B 2.62 1.35 1.45; H 2.68 1.31 2.64; B 3.72 7.90 1.48; H 3.65 7.86 2.67; B -2.46 5.69 1.48; H -2.45 5.79 2.68; B 6.23 3.57 1.48; H 6.16 3.52 2.68; B -1.24 3.58 1.47; H -1.24 3.58 2.67"}}, {"copies": 16, "per_nm²": 18.8, "each_further_copy_eV": {"rev-vdW-DF2": -1.57, "r²SCAN+rVV10": -1.23, "optB88-vdW": -1.3, "RPBE": -1.02, "range": "0.55 eV, 43% of their mean size (0.34 eV without RPBE)", "signs": "agree"}, "mean_of_all_copies_eV": {"rev-vdW-DF2": -1.47, "r²SCAN+rVV10": -1.2, "optB88-vdW": -1.3, "RPBE": -0.99}, "in_rev-vdW-DF2": {"copies_by_their_bonds": {"B to 3 Co": 16}, "bonds_to_the_slab_Å": {"B–Co": "2.01"}, "to_the_nearest_other_copy_Å": "2.48", "mean_bader_charge_e": 0.11, "work_function_eV": 5.5, "moment_of_the_cell_μB": {"clean": 106.89, "with_it": 80.77}, "largest_move_of_a_slab_atom_Å": 0.06, "the_last_copy's_wavenumbers_cm-1": "299 300 575 803 804 2583", "structure_Å": "B -1.24 3.58 1.47; H -1.24 3.58 2.66; B -3.72 7.87 1.47; H -3.72 7.87 2.66; B 2.48 1.43 1.47; H 2.48 1.43 2.66; B 7.44 1.43 1.47; H 7.44 1.43 2.66; B 1.24 7.87 1.47; H 1.24 7.87 2.66; B 0.00 5.72 1.47; H 0.00 5.72 2.66; B 3.72 3.58 1.47; H 3.72 3.58 2.66; B -2.48 5.72 1.47; H -2.48 5.72 2.66; B 2.48 5.72 1.47; H 2.48 5.72 2.66; B -1.24 7.87 1.47; H -1.24 7.87 2.66; B 4.96 5.72 1.47; H 4.96 5.72 2.66; B 4.96 1.43 1.47; H 4.96 1.43 2.66; B 6.20 3.58 1.47; H 6.20 3.58 2.66; B 1.24 3.58 1.47; H 1.24 3.58 2.66; B 0.00 1.43 1.47; H 0.00 1.43 2.66; B 3.72 7.87 1.47; H 3.72 7.87 2.66"}}, {"copies": 18, "per_nm²": 21.2, "each_further_copy_eV": {"rev-vdW-DF2": -0.33, "r²SCAN+rVV10": -0.76, "optB88-vdW": -0.06, "RPBE": -0.01, "range": "0.75 eV, 259% of their mean size (0.70 eV without RPBE)", "signs": "too near zero to tell"}, "mean_of_all_copies_eV": {"rev-vdW-DF2": -1.34, "r²SCAN+rVV10": -1.15, "optB88-vdW": -1.16, "RPBE": -0.88}, "in_rev-vdW-DF2": {"copies_by_their_bonds": {"B to 3 Co": 17, "B to 1 Co": 1}, "bonds_to_the_slab_Å": {"B–Co": "1.87 to 2.35"}, "to_the_nearest_other_copy_Å": "1.71 to 2.44", "contacts_of_bonding_length_between_copies": {"B–B": 9, "B–H": 2}, "mean_bader_charge_e": 0.07, "work_function_eV": 4.91, "moment_of_the_cell_μB": {"clean": 106.89, "with_it": 83.1}, "largest_move_of_a_slab_atom_Å": 0.58, "the_last_copy_is_bonded": "B to 3 Co", "the_last_copy's_wavenumbers_cm-1": "312 315 571 798 840 2567", "structure_Å": "B 2.67 6.12 1.61; H 2.77 6.28 2.79; B -0.49 6.03 1.51; H -0.51 6.05 2.70; B 6.24 3.58 1.41; H 6.31 3.57 2.60; B 7.43 1.44 1.41; H 7.43 1.43 2.61; B 1.23 7.80 1.43; H 1.20 7.87 2.62; B 2.47 1.29 1.48; H 2.48 1.36 2.68; B 5.12 5.82 1.49; H 5.07 5.78 2.69; B 4.99 1.38 1.42; H 5.04 1.32 2.61; B -0.01 1.41 1.41; H -0.05 1.37 2.61; B 1.01 3.29 1.46; H 0.84 3.11 2.80; B 3.77 7.95 1.44; H 3.80 8.05 2.63; B -2.54 5.67 1.47; H -2.62 5.67 2.66; B 4.08 3.37 1.53; H 4.19 3.27 2.72; B -1.24 7.97 1.47; H -1.28 8.04 2.66; B -1.29 3.58 1.40; H -1.28 3.58 2.60; B 2.57 4.27 1.64; H 2.53 4.15 3.03; B 1.29 4.34 2.78; H 0.84 4.92 3.70; B -3.72 7.88 1.48; H -3.71 7.89 2.67"}}, {"copies": 20, "per_nm²": 23.5, "each_further_copy_eV": {"rev-vdW-DF2": -0.23, "r²SCAN+rVV10": -0.84, "optB88-vdW": 0.06, "RPBE": 0.06, "range": "0.90 eV, 303% of their mean size (0.90 eV without RPBE)", "signs": "differ"}, "mean_of_all_copies_eV": {"rev-vdW-DF2": -1.23, "r²SCAN+rVV10": -1.12, "optB88-vdW": -1.04, "RPBE": -0.78}, "in_rev-vdW-DF2": {"copies_by_their_bonds": {"B to 3 Co": 18, "B to 1 Co": 2}, "bonds_to_the_slab_Å": {"B–Co": "1.91 to 2.19"}, "to_the_nearest_other_copy_Å": "1.75 to 1.95", "contacts_of_bonding_length_between_copies": {"B–B": 21, "B–H": 4}, "mean_bader_charge_e": 0.01, "work_function_eV": 4.56, "moment_of_the_cell_μB": {"clean": 106.89, "with_it": 87.19}, "largest_move_of_a_slab_atom_Å": 0.45, "the_last_copy_is_bonded": "B to 3 Co", "the_last_copy's_wavenumbers_cm-1": "462 580 794 848 1422 1973", "structure_Å": "B 4.98 5.50 1.64; H 5.02 4.99 2.91; B 1.15 6.23 1.51; H 1.05 6.15 2.69; B 2.25 4.31 1.51; H 2.13 4.26 2.69; B 3.78 3.25 1.45; H 3.92 3.22 2.64; B 0.99 8.08 1.45; H 1.03 8.22 2.64; B -3.45 6.70 1.67; H -3.35 6.92 2.84; B 0.35 0.11 1.67; H 0.60 0.08 2.84; B 8.31 0.92 2.52; H 8.89 1.43 3.43; B 6.20 4.60 2.52; H 6.93 4.84 3.42; B 0.13 4.38 1.41; H 0.13 4.38 2.60; B 6.21 3.20 1.38; H 5.99 3.31 2.69; B 7.11 1.63 1.39; H 7.10 1.38 2.69; B -1.50 6.16 1.45; H -1.35 5.94 2.61; B 0.86 2.05 1.45; H 0.74 2.30 2.61; B -1.27 8.04 1.47; H -1.24 8.10 2.67; B 2.61 1.32 1.48; H 2.67 1.32 2.67; B -1.43 3.45 1.35; H -1.58 3.37 2.53; B 5.16 1.55 1.42; H 4.93 1.41 2.58; B 3.41 6.26 1.75; H 3.26 6.17 2.95; B 3.53 8.00 1.64; H 3.11 8.28 2.91"}}], "denser_layers": "The search stopped at our limit of 24 copies a nm². The last rows may lie past any real saturation.", "unevenness": "In rev-vdW-DF2 these counts lie above patches of a thinner and a denser layer: 8 (0.27 eV a cell), 14 (0.35 eV a cell). Either the copies gather into islands, or the cell or the search missed a lower arrangement.", "whether_the_methods_agree_on_further_copies": {"margin_eV": 0.05, "on_each_member's_sign": {"agree": 8, "disagree": 1, "too_close_to_tell": 1}, "on_each_pair's_order": {"agree": 33, "disagree": 6, "too_close_to_tell": 6}}, "doubts": ["Some of these results are doubtful; see the notes after them."], "notes_on_the_results": {"doubts": ["The layer of 6 changes the cell's moment by -7.0 μB in rev-vdW-DF2, but by -4.2 in r²SCAN+rVV10, so their magnetic states may differ.", "The layer of 8 changes the cell's moment by -9.2 μB in rev-vdW-DF2, but by -4.3 in r²SCAN+rVV10, so their magnetic states may differ.", "The layer of 10 changes the cell's moment by -12.6 μB in rev-vdW-DF2, but by -6.4 in r²SCAN+rVV10, so their magnetic states may differ.", "The layer of 12 changes the cell's moment by -14.4 μB in rev-vdW-DF2, but by -6.5 in r²SCAN+rVV10, so their magnetic states may differ.", "The layer of 14 changes the cell's moment by -22.8 μB in rev-vdW-DF2, but by -14.7 in r²SCAN+rVV10, so their magnetic states may differ.", "The layer of 16 changes the cell's moment by -26.1 μB in rev-vdW-DF2, but by -18.8 in r²SCAN+rVV10, so their magnetic states may differ.", "The layer of 18 changes the cell's moment by -23.8 μB in rev-vdW-DF2, but by -15.4 in r²SCAN+rVV10, so their magnetic states may differ.", "The layer of 20 changes the cell's moment by -19.7 μB in rev-vdW-DF2, but by -11.4 in r²SCAN+rVV10, so their magnetic states may differ."]}, "run_times": ["a search for a fragment's layers with the learned potential PET-MAD (104 atoms): 3,191 s on 16 vCPUs (Intel Xeon).", "anneals by molecular dynamics, and relaxations with a learned potential, and not DFT, 10 runs (66 to 104 atoms): 95 to 143 s each on one shared H100.", "relaxations with a learned potential, and not DFT, 10 runs (66 to 104 atoms): 1 to 3 s each on one shared H100.", "rev-vdW-DF2 relaxation of a slab in our DFT code, 42 runs (64 to 104 atoms): 82 to 746 s each on 16 vCPUs (AMD EPYC, Intel Xeon).", "rev-vdW-DF2 single point on a slab in our DFT code, with a search for lower electronic states, 11 runs (64 to 100 atoms): 138 to 639 s each on 16 vCPUs (AMD EPYC, Intel Xeon).", "r²SCAN+rVV10 single point on a slab in our DFT code, with a search for lower electronic states, 10 runs (64 to 100 atoms): 241 to 1,261 s each on 16 vCPUs (AMD EPYC, Intel Xeon).", "optB88-vdW single point on a slab in our DFT code, with a search for lower electronic states, 10 runs (64 to 100 atoms): 154 to 844 s each on 16 vCPUs (AMD EPYC, Intel Xeon).", "RPBE single point on a slab in our DFT code, with a search for lower electronic states, 10 runs (64 to 100 atoms): 124 to 496 s each on 16 vCPUs (AMD EPYC, Intel Xeon).", "rev-vdW-DF2 force constants of an adsorbate by finite differences in our DFT code, 10 runs (66 to 104 atoms): 221 to 1,051 s each on 16 vCPUs (AMD EPYC, Intel Xeon).", "rev-vdW-DF2 single point on a slab in our DFT code, with a search for lower electronic states (104 atoms): 103 s on 32 vCPUs (AMD EPYC).", "r²SCAN+rVV10 single point on a slab in our DFT code, with a search for lower electronic states (104 atoms): 409 s on 32 vCPUs (Intel Xeon).", "optB88-vdW single point on a slab in our DFT code, with a search for lower electronic states (104 atoms): 116 s on 32 vCPUs (AMD EPYC).", "RPBE single point on a slab in our DFT code, with a search for lower electronic states (104 atoms): 89 s on 32 vCPUs (AMD EPYC)."]}